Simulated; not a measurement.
{"formula": "Cs2VBr5", "space_group": "I4mm", "property": "effective masses", "method": {"name": "r²SCAN+U+rVV10 without spin–orbit coupling or phonons, as the bare bands' conductivity masses, averaged over each edge's carriers at 300 K", "program": "The DFT code and BoltzTraP2 26.3.1"}, "notes": ["A carrier's mass is the harmonic mean over directions.", "The distance to the next band is the least at one k-point, among the states within 0.1 eV of the edge.", "The masses are averaged over magnetic domains.", "A density-of-states mass is that of one band with both spins which would hold as many carriers.", "The moments are held in their order, which a real crystal may have lost at 300 K. Another order, even of nearly the same energy, can halve or double a heavy mass.", "Values are capped at 50 mₑ. A heavier mass is only rough, and the interpolation's noise can make it far too light.", "These masses can depend strongly on the U, and with the same U two codes differed by a quarter in one of our tests. Real carriers in such a crystal may hop as small polarons, which are left out.", "Coordinates of k are in the reciprocal axes of the conventional cell.", "The remaining notes are on the crystal's structure and ground state.", "In our tests on five chlorides and bromides, the gap in r²SCAN with a U was up to 1.5 eV too narrow.", "r²SCAN+U+rVV10 can choose the wrong magnetic order, or give one to a crystal that really has none."], "caution": "Some of these results are doubtful; see the notes after them.", "values": {"electron_mass_mₑ": 22, "electron_masses_by_direction_mₑ": {"in the ab plane": 16, "along c": "over 50"}, "electron_density_of_states_mass_mₑ": 9.4, "effective_density_of_conduction_states_at_300_K_per_cm3": 7.3e+20, "conduction_bottom_at": "zone-boundary point k = (0.5, 0, 0.5)", "distance_to_the_next_conduction_band_of_its_spin_eV": 0.42, "distance_to_the_conduction_bottom_of_the_other_spin_eV": 1.22, "hole_mass_mₑ": 8.2, "hole_masses_by_direction_mₑ": {"in the ab plane": 6.1, "along c": 26}, "hole_density_of_states_mass_mₑ": 5.7, "effective_density_of_valence_states_at_300_K_per_cm3": 3.4e+20, "valence_top_at": "Γ", "distance_to_the_next_valence_band_of_its_spin_eV": 0.08, "distance_to_the_valence_top_of_the_other_spin_eV": 0.52}, "structure": {"cell": {"a": 7.824, "c": 9.928}, "sites": [["Cs", "4b", 0, 0.5, 0], ["V", "2a", 0, 0, 0.2072], ["Br", "2a", 0, 0, 0.9672], ["Br", "8c", 0.224, 0.224, 0.2525]], "relaxed_in": "r²SCAN+U+rVV10 (U = 1 eV on V)", "starting_structure": "a calculated one from the Alexandria database"}, "ground_state": {"method": "r²SCAN+U+rVV10", "program": "dft", "energy_above_hull_meV_per_atom": 66, "magnetic_order": "ferromagnetic", "kind_of_order_is_decided_in_this_method": false}, "notes_on_the_results": {"notes": ["Electrons, whose edge lies at the zone-boundary point k = (0.5, 0, 0.5): 15.5 mₑ in the ab plane and 210 along c, with a harmonic mean of 22.5. Their density-of-states mass, that of one band with both spins which would hold as many carriers as all their valleys do, is 9.42 mₑ. At the edge's own wavevector, the next band of its spin lies 0.70 eV higher. Among the states within 0.1 eV of the edge, that vertical distance falls to about 0.42 eV. The other spin's edge lies about 1.22 eV higher.", "The gap of these bands, 1.40 eV, is well under HSE06's, 2.60, but HSE06 can overstate the gaps of such compounds, so either may be the nearer.", "The remaining notes are on the crystal's structure and ground state.", "The magnetic order is undecided, since the lowest states are too close to rank with confidence. The spins lie 7.4 Å or more apart and hardly couple, so they would be paramagnetic at all but the lowest temperatures.", "The gap depends on the order: in r²SCAN+U+rVV10 and on the same k-points, another state, with opposed spins and no net moment, has a gap that is 0.07 eV wider."], "on_the_method": {"known_error": "We have no test on magnets or on bands as narrow as its electrons' and holes', whose masses depend strongly on the functional and the U, and whose real carriers often hop as small polarons."}}, "run_times": {"this_property": ["r²SCAN+U+rVV10 single point with band energies, 5 runs (8 atoms, 128 k-points, spin-polarised): from 9 s (bands at 46 k-points) to 69 s (bands at 320 k-points) on 16 vCPUs, summing to 3.0 min.", "BoltzTraP2, band interpolation and Boltzmann transport (8 atoms, 4 bands, 252 irreducible k-points): 5 s on 4 vCPUs (AMD EPYC).", "Together these used 48 vCPU-minutes."]}}